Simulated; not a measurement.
{"formula": "MgAgGa", "space_group": "Pmma", "property": "optical response and colour of a metal", "method": {"name": "r²SCAN", "program": "dft", "known_error": "In our tests on 21 metals, its reflectance near 633 nm missed the measured one by 4 percentage points in the median, but by 19 to 28 in copper, TiN and AuAl₂, and in an earlier test by 38 in VN."}, "notes": ["The spectrum is that of independent particles, without local fields or spin–orbit coupling. The free electrons' damping isn't calculated, but taken as 0.1 eV. The transitions between bands are smeared by 0.1 eV, and their lifetimes, which would smooth peaks and dips, are left out.", "A reflectance is a flat surface's at normal incidence, and the colour is that of its mirror reflection in daylight. They and ε are means over polarisations. The film is free-standing and has that mean ε, and the sunlight is AM1.5G. The sphere is far smaller than the wavelength, and a value for a range is a mean over photon energy.", "r²SCAN puts the filled d bands of Ag too high, so any transitions from them begin too low, in a true metal by some tenths of an eV.", "The lowest plasmon is taken as the first energy at which ε₁ rises through zero with an ε₂ under 2, or under 5 if that zero is sharp. The strongest peak of energy loss can lie far higher. Over 8 eV ε₁ often grazes zero, so the plasmon can be many eV wide, and another zero could have counted. Its energy hasn't been tested against measurement."], "values": {"unscreened_plasma_energy_of_free_electrons_eV": 7.57, "least_unscreened_plasma_energy_over_polarisations_eV": 6.25, "polarisation_of_plasmon_and_onset": "along b", "lowest_plasmon_eV": 11.16, "interband_onset_eV": null, "reflectance_percent": {"450 nm": 79, "550 nm": 78, "633 nm": 76, "650 nm": 76}, "permittivity_at_633_nm": {"ε1": -19, "ε2": 26}, "interband_ε2": {"0.5 eV": 96, "0.75 eV": 55, "1 eV": 33, "1.25 eV": 20, "1.5 eV": 18, "2 eV": 25, "3 eV": 8.6, "5 eV": 2.4}, "plasmonic_quality_−ε1/ε2_at_633_nm": 0.72, "colour_CIELAB": {"L*": 91, "a*": 0, "b*": -1, "C*": 1}, "sunlight_absorbed_by_an_opaque_piece_percent": 20, "daylight_through_a_10_nm_film_percent": 15, "width_of_hyperbolic_range_eV": 0.0, "absorption_of_a_small_sphere_in_water_um2_per_um3": {"400 to 700 nm": 8.5, "700 to 1350 nm": 2.8}, "mean_interband_ε2_from_800_to_2500_nm": 40}, "structure": {"cell": {"a": 4.66, "b": 3.002, "c": 7.768}, "sites": [["Mg", "2e", 0.25, 0, 0.2349], ["Ag", "2f", 0.25, 0.5, 0.905], ["Ga", "2f", 0.25, 0.5, 0.5733]], "relaxed_in": "r²SCAN", "starting_structure": "a calculated one from the Alexandria database"}, "ground_state": {"method": "r²SCAN", "program": "dft", "energy_above_hull_meV_per_atom": 35, "magnetic_order": "none"}, "notes_on_the_results": {"notes": ["The free electrons' plasma energy is 7.57 eV (8.1 along a, 8.2 along b and 6.3 along c). The plasmon is given for light polarised along b, where the crystal conducts best. With the transitions between bands, the lowest plasmon lies at 11.16 eV, where that polarisation's ε₁ rises through zero and ε₂, with the free electrons' part, is 0.84.", "Up to 8 eV, the mean ε₂ of the transitions between bands has a local peak of 27 at 1.8 eV. For light polarised along b, the ε₂ of the transitions between bands is already over 1 at 0.3 eV, the lowest energy that is looked at, so no onset is given. A clear window, in which it stays under 1 just above the plasmon, is looked for only where the plasmon lies under 5 eV.", "At 633 nm, by axis, ε is −25 + 25i along a, −27 + 13i along b and −4.5 + 40i along c. Depending on the polarisation, it reflects 78% along a, 85% along b and 66% along c, a contrast of 19 points.", "The absorption of a small sphere of it in water has no strong, clear peak between 0.5 and 5 eV, but rises to 194 μm² per μm³ by 5 eV. The sphere's plasmon needs ε₁ near −3.5 and a small ε₂.", "From 1.41 eV to 1.87 eV, ε₁ is negative for one polarisation and positive for another. But to count as hyperbolic it has to be larger in size than ε₂ in both, and no such range is 0.05 eV wide. Within that stretch it comes nearest at 1.56 eV, where ε is −33 + 26i along a, −32 + 16i along b and 11 + 23i along c.", "The remaining notes are on the crystal's structure and ground state.", "The crystal lies 35 meV per atom above another structure of this formula, one built by analogy with a form of MgAuGa, in space group P-62m."]}, "run_times": {"this_property": ["r²SCAN single point with independent-particle optics (6 atoms, 560 k-points, 280-point k-mesh for the optics, 77 bands, k·p interpolation between the k-points): 40 s on 4 vCPUs (AMD EPYC)."]}}